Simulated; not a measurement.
{"formula": "CsC6", "space_group": "P6_3/mmc", "property": "optical response and colour of a metal", "method": {"name": "r²SCAN", "program": "dft", "known_error": "In our tests on 21 metals, its reflectance near 633 nm missed the measured one by 4 percentage points in the median, but by 19 to 28 in copper, TiN and AuAl₂, and in an earlier test by 38 in VN."}, "notes": ["The spectrum is that of independent particles, without local fields or spin–orbit coupling. The free electrons' damping isn't calculated, but taken as 0.1 eV. The transitions between bands are smeared by 0.1 eV, and their lifetimes, which would smooth peaks and dips, are left out.", "A reflectance is a flat surface's at normal incidence, and the colour is that of its mirror reflection in daylight. They and ε are means over polarisations. The film is free-standing and has that mean ε, and the sunlight is AM1.5G. The sphere is far smaller than the wavelength, and a value for a range is a mean over photon energy. The dip is the lowest clear local minimum from 390 to 750 nm, and its place is only rough.", "The lowest plasmon is taken as the first energy at which ε₁ rises through zero with an ε₂ under 2, or under 5 if that zero is sharp. The strongest peak of energy loss can lie far higher."], "structure": {"cell": {"a": 4.301, "c": 11.864}, "sites": [["Cs", "2c", "1/3", "2/3", 0.25], ["C", "12i", 0.3334, 0, 0]], "relaxed_in": "r²SCAN", "starting_structure": "a calculated one from the Open Quantum Materials Database"}, "values": {"unscreened_plasma_energy_of_free_electrons_eV": 4.85, "least_unscreened_plasma_energy_over_polarisations_eV": 2.22, "polarisation_of_plasmon_and_onset": "across c", "lowest_plasmon_eV": 2.6, "interband_onset_eV": null, "width_of_clear_window_above_plasmon_eV": 0.36, "reflectance_percent": {"450 nm": 5, "550 nm": 56, "633 nm": 60, "650 nm": 60}, "permittivity_at_633_nm": {"ε1": -2.5, "ε2": 0.56}, "dip_in_reflectance": {"wavelength_nm": 450, "reflectance_percent": 5}, "interband_ε2": {"0.5 eV": 1.9, "0.75 eV": 1.6, "1 eV": 1.5, "1.25 eV": 1.1, "1.5 eV": 0.6, "2 eV": 0.24, "3 eV": 1.1, "5 eV": 1.4}, "plasmonic_quality_−ε1/ε2_at_633_nm": 4.5, "colour_CIELAB": {"L*": 78, "a*": -15, "b*": 65, "C*": 67}, "sunlight_absorbed_by_an_opaque_piece_percent": 43, "daylight_through_a_10_nm_film_percent": 94, "width_of_hyperbolic_range_eV": 0.86, "absorption_of_a_small_sphere_in_water_um2_per_um3": {"400 to 700 nm": 42, "700 to 1350 nm": 7.3}, "mean_interband_ε2_from_800_to_2500_nm": 1.3}, "ground_state": {"method": "r²SCAN", "program": "dft", "energy_above_hull_meV_per_atom": 5, "magnetic_order": "none"}, "notes_on_the_results": {"notes": ["The free electrons' plasma energy is 4.85 eV (5.7 across c and 2.2 along c). The plasmon is given for light polarised across c, where the crystal conducts best. With the transitions between bands, the lowest plasmon lies at 2.60 eV, where that polarisation's ε₁ rises through zero and ε₂, with the free electrons' part, is 0.41. By axis, the lowest plasmons are: 2.60 eV across c and 1.49 eV along c.", "Up to 8 eV, the mean ε₂ of the transitions between bands has a local peak of 3.3 at 4.2 eV. For light polarised across c, the ε₂ of the transitions between bands is already over 1 at 0.3 eV, the lowest energy that is looked at, so no onset is given. But it falls under 1 higher up. Counting only energies below 5 eV, it stays there longest from 1.04 eV, and that stretch ends at 2.96 eV. It stays under 1 from the plasmon up to 2.96 eV, which is a clear window of 0.36 eV.", "At 633 nm, by axis, ε is −4.6 + 0.75i across c and 1.6 + 0.18i along c. Depending on the polarisation, it reflects 89% across c and 2% along c, a contrast of 87 points.", "Between 0.5 and 5 eV, a small sphere of it in water absorbs with its most prominent peak at 2.09 eV, where its cross-section for each volume is 221 μm² per μm³ and ε is −3.5 + 0.67i for the polarisation that absorbs most. The sphere's plasmon needs ε₁ near −3.5 and a small ε₂.", "From 1.68 eV to 2.54 eV the crystal is hyperbolic: ε₁ is negative for one polarisation and positive for another, and in both larger in size than ε₂. The loss matters least at 1.91 eV, where ε is −5.1 + 0.78i across c and 1.5 + 0.23i along c. Its lower end is set by the positive ε₁, and just beyond it ε is 0.65 + 0.67i along c. Its upper end is set by the negative ε₁, and just beyond it ε is −0.32 + 0.35i across c."]}, "run_times": {"this_property": ["r²SCAN single point with independent-particle optics (14 atoms, 400 k-points, 98 bands, k·p interpolation between the k-points): 64 s on 4 vCPUs (Intel Xeon)."]}}